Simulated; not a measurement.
{"series": "recombinative desorption, as the crystal changes (reaction: Cl* + H* → HCl(g); face: (001)-2×1; cover of the other sites: Cl; site: the two atoms of one dimer)", "what_changes": "the crystal", "about": "These values are gathered from the members' own records, and the series may have further members that aren't given here. A pair of members is compared in the methods that have both. The methods disagree on it if two put it in opposite orders, each by more than any stated margin, and it's otherwise too close to tell if one is within that margin. Signs are counted likewise. A percentage is null where the mean size is within the margin. Agreement between methods doesn't show that they're right.", "quantities": [{"quantity": "the barrier from the lowest earlier minimum on the surface to the saddle, in eV", "methods_and_checks": ["Plane-wave PAW DFT on slabs in the DFT code, with no zero-point terms. A learned potential proposed the structures, r²SCAN+rVV10 converged them, and any other method is a single point on those. This sort of step missed our check against measurements. Against 6 measured barriers to the desorption of H₂ from Si, Ge and diamond, and of HCl and HBr from Ge, with zero-point terms added and the lowest of our mechanisms for each, r²SCAN+rVV10 was off by 0.33 eV on average (15% of their mean size), and too high in 4. On the same structures the error was 0.34 eV (15%) in HSE06-D3(BJ), 0.43 eV (19%) in rev-vdW-DF2, 0.49 eV (21%) in RPBE. Of 8 differences over 0.3 eV between those cases, r²SCAN+rVV10 had the right sign in 8, and was off by 0.63 eV (39%) on average. Most of the references rest on desorption peaks with an assumed prefactor, and are uncertain by about 15%. The largest misses, on diamond, are each for one mechanism. RPBE has no dispersion term, so can put a state that dispersion binds, as it does a large adsorbed molecule, far too high. The methods' agreement is therefore also counted without it. A value “on a cluster” is a hybrid's on the slab, corrected to the named method on a cluster that is cut from it, and so isn't independent of that hybrid's."], "members": [{"member": "Ge, at the two atoms of one dimer (Ge–Cl and Ge–H)", "r²SCAN+rVV10": 1.6, "HSE06-D3(BJ)": 1.61, "rev-vdW-DF2": 1.32, "RPBE": 1.36, "ωB97M-V on a cluster": 1.83}, {"member": "Si, at the two atoms of one dimer (Si–Cl and Si–H)", "note": "Its own record lists a doubt. Its saddle is very loose, or another motion's.", "r²SCAN+rVV10": 2.61, "CCSD(T) on a cluster": 2.59, "HSE06-D3(BJ)": 2.52, "rev-vdW-DF2": 2.36, "RPBE": 2.36, "ωB97M-V on a cluster": 2.58}], "agreement": {"margin": 0.03, "all methods but RPBE and ωB97M-V on a cluster and CCSD(T) on a cluster": {"on_each_member's_sign": {"agree": 2, "disagree": 0}, "on_each_pair's_order": {"agree": 1, "disagree": 0}}, "all methods": {"on_each_member's_sign": {"agree": 2, "disagree": 0}, "on_each_pair's_order": {"agree": 1, "disagree": 0}}, "HSE06-D3(BJ) against r²SCAN+rVV10": {"on_each_member's_sign": {"agree": 2, "disagree": 0}, "on_each_pair's_order": {"agree": 1, "disagree": 0}, "mean_difference": -0.04, "mean_absolute_difference_as_percent_of_the_mean_size": 2.4, "mean_absolute_difference_in_changes_between_members_as_percent_of_their_mean_size": 9.9}, "rev-vdW-DF2 against r²SCAN+rVV10": {"on_each_member's_sign": {"agree": 2, "disagree": 0}, "on_each_pair's_order": {"agree": 1, "disagree": 0}, "mean_difference": -0.265, "mean_absolute_difference_as_percent_of_the_mean_size": 12.6, "mean_absolute_difference_in_changes_between_members_as_percent_of_their_mean_size": 3.0}, "RPBE against r²SCAN+rVV10": {"on_each_member's_sign": {"agree": 2, "disagree": 0}, "on_each_pair's_order": {"agree": 1, "disagree": 0}, "mean_difference": -0.245, "mean_absolute_difference_as_percent_of_the_mean_size": 11.6, "mean_absolute_difference_in_changes_between_members_as_percent_of_their_mean_size": 1.0}, "ωB97M-V on a cluster against r²SCAN+rVV10": {"on_each_member's_sign": {"agree": 2, "disagree": 0}, "on_each_pair's_order": {"agree": 1, "disagree": 0}, "mean_difference": 0.1, "mean_absolute_difference_as_percent_of_the_mean_size": 6.2, "mean_absolute_difference_in_changes_between_members_as_percent_of_their_mean_size": 25.7}}}, {"quantity": "the largest rise on the whole way from the reactants to the products, any desorption included, in eV", "methods_and_checks": ["Plane-wave PAW DFT on slabs in the DFT code, with no zero-point terms. A learned potential proposed the structures, r²SCAN+rVV10 converged them, and any other method is a single point on those. This sort of step missed our check against measurements. Against 6 measured barriers to the desorption of H₂ from Si, Ge and diamond, and of HCl and HBr from Ge, with zero-point terms added and the lowest of our mechanisms for each, r²SCAN+rVV10 was off by 0.33 eV on average (15% of their mean size), and too high in 4. On the same structures the error was 0.34 eV (15%) in HSE06-D3(BJ), 0.43 eV (19%) in rev-vdW-DF2, 0.49 eV (21%) in RPBE. Of 8 differences over 0.3 eV between those cases, r²SCAN+rVV10 had the right sign in 8, and was off by 0.63 eV (39%) on average. Most of the references rest on desorption peaks with an assumed prefactor, and are uncertain by about 15%. The largest misses, on diamond, are each for one mechanism. RPBE has no dispersion term, so can put a state that dispersion binds, as it does a large adsorbed molecule, far too high. The methods' agreement is therefore also counted without it. A value “on a cluster” is a hybrid's on the slab, corrected to the named method on a cluster that is cut from it, and so isn't independent of that hybrid's."], "members": [{"member": "Ge, at the two atoms of one dimer (Ge–Cl and Ge–H)", "r²SCAN+rVV10": 1.97, "HSE06-D3(BJ)": 1.92, "rev-vdW-DF2": 1.53, "RPBE": 1.36, "ωB97M-V on a cluster": 1.99}, {"member": "Si, at the two atoms of one dimer (Si–Cl and Si–H)", "note": "Its own record lists a doubt.", "r²SCAN+rVV10": 3.04, "CCSD(T) on a cluster": 2.96, "HSE06-D3(BJ)": 2.99, "rev-vdW-DF2": 2.78, "RPBE": 2.37, "ωB97M-V on a cluster": 3.08}], "agreement": {"margin": 0.03, "all methods but RPBE and ωB97M-V on a cluster and CCSD(T) on a cluster": {"on_each_member's_sign": {"agree": 2, "disagree": 0}, "on_each_pair's_order": {"agree": 1, "disagree": 0}}, "all methods": {"on_each_member's_sign": {"agree": 2, "disagree": 0}, "on_each_pair's_order": {"agree": 1, "disagree": 0}}, "HSE06-D3(BJ) against r²SCAN+rVV10": {"on_each_member's_sign": {"agree": 2, "disagree": 0}, "on_each_pair's_order": {"agree": 1, "disagree": 0}, "mean_difference": -0.05, "mean_absolute_difference_as_percent_of_the_mean_size": 2.0, "mean_absolute_difference_in_changes_between_members_as_percent_of_their_mean_size": 0.0}, "rev-vdW-DF2 against r²SCAN+rVV10": {"on_each_member's_sign": {"agree": 2, "disagree": 0}, "on_each_pair's_order": {"agree": 1, "disagree": 0}, "mean_difference": -0.35, "mean_absolute_difference_as_percent_of_the_mean_size": 14.0, "mean_absolute_difference_in_changes_between_members_as_percent_of_their_mean_size": 16.8}, "RPBE against r²SCAN+rVV10": {"on_each_member's_sign": {"agree": 2, "disagree": 0}, "on_each_pair's_order": {"agree": 1, "disagree": 0}, "mean_difference": -0.64, "mean_absolute_difference_as_percent_of_the_mean_size": 25.5, "mean_absolute_difference_in_changes_between_members_as_percent_of_their_mean_size": 5.6}, "ωB97M-V on a cluster against r²SCAN+rVV10": {"on_each_member's_sign": {"agree": 2, "disagree": 0}, "on_each_pair's_order": {"agree": 1, "disagree": 0}, "mean_difference": 0.03, "mean_absolute_difference_as_percent_of_the_mean_size": 1.2, "mean_absolute_difference_in_changes_between_members_as_percent_of_their_mean_size": 1.9}}}, {"quantity": "the reaction energy, in eV", "methods_and_checks": ["Plane-wave PAW DFT on slabs in the DFT code, with no zero-point terms. A learned potential proposed the structures, r²SCAN+rVV10 converged them, and any other method is a single point on those. This sort of step missed our check against measurements. Against 6 measured barriers to the desorption of H₂ from Si, Ge and diamond, and of HCl and HBr from Ge, with zero-point terms added and the lowest of our mechanisms for each, r²SCAN+rVV10 was off by 0.33 eV on average (15% of their mean size), and too high in 4. On the same structures the error was 0.34 eV (15%) in HSE06-D3(BJ), 0.43 eV (19%) in rev-vdW-DF2, 0.49 eV (21%) in RPBE. Of 8 differences over 0.3 eV between those cases, r²SCAN+rVV10 had the right sign in 8, and was off by 0.63 eV (39%) on average. Most of the references rest on desorption peaks with an assumed prefactor, and are uncertain by about 15%. The largest misses, on diamond, are each for one mechanism. RPBE has no dispersion term, so can put a state that dispersion binds, as it does a large adsorbed molecule, far too high. The methods' agreement is therefore also counted without it. A value “on a cluster” is a hybrid's on the slab, corrected to the named method on a cluster that is cut from it, and so isn't independent of that hybrid's."], "members": [{"member": "Ge, at the two atoms of one dimer (Ge–Cl and Ge–H)", "r²SCAN+rVV10": 1.97, "HSE06-D3(BJ)": 1.92, "rev-vdW-DF2": 1.53, "RPBE": 1.19, "ωB97M-V on a cluster": 1.99}, {"member": "Si, at the two atoms of one dimer (Si–Cl and Si–H)", "note": "Its own record lists a doubt.", "r²SCAN+rVV10": 3.04, "CCSD(T) on a cluster": 2.96, "HSE06-D3(BJ)": 2.99, "rev-vdW-DF2": 2.78, "RPBE": 2.37, "ωB97M-V on a cluster": 3.08}], "agreement": {"margin": 0.03, "all methods but RPBE and ωB97M-V on a cluster and CCSD(T) on a cluster": {"on_each_member's_sign": {"agree": 2, "disagree": 0}, "on_each_pair's_order": {"agree": 1, "disagree": 0}}, "all methods": {"on_each_member's_sign": {"agree": 2, "disagree": 0}, "on_each_pair's_order": {"agree": 1, "disagree": 0}}, "HSE06-D3(BJ) against r²SCAN+rVV10": {"on_each_member's_sign": {"agree": 2, "disagree": 0}, "on_each_pair's_order": {"agree": 1, "disagree": 0}, "mean_difference": -0.05, "mean_absolute_difference_as_percent_of_the_mean_size": 2.0, "mean_absolute_difference_in_changes_between_members_as_percent_of_their_mean_size": 0.0}, "rev-vdW-DF2 against r²SCAN+rVV10": {"on_each_member's_sign": {"agree": 2, "disagree": 0}, "on_each_pair's_order": {"agree": 1, "disagree": 0}, "mean_difference": -0.35, "mean_absolute_difference_as_percent_of_the_mean_size": 14.0, "mean_absolute_difference_in_changes_between_members_as_percent_of_their_mean_size": 16.8}, "RPBE against r²SCAN+rVV10": {"on_each_member's_sign": {"agree": 2, "disagree": 0}, "on_each_pair's_order": {"agree": 1, "disagree": 0}, "mean_difference": -0.725, "mean_absolute_difference_as_percent_of_the_mean_size": 28.9, "mean_absolute_difference_in_changes_between_members_as_percent_of_their_mean_size": 10.3}, "ωB97M-V on a cluster against r²SCAN+rVV10": {"on_each_member's_sign": {"agree": 2, "disagree": 0}, "on_each_pair's_order": {"agree": 1, "disagree": 0}, "mean_difference": 0.03, "mean_absolute_difference_as_percent_of_the_mean_size": 1.2, "mean_absolute_difference_in_changes_between_members_as_percent_of_their_mean_size": 1.9}}}]}